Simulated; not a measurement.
{"series": "SiClN(C(CH3)(NCH3))(CH3)* → Me-amd* + SiCl* (Me-amd is N,N'-dimethylacetamidinate, C4H9N2), on the clean faces of conductors", "what_changes": "the face", "about": "These values are gathered from the members' own records, and the series may have further members that aren't given here. A pair of members is compared in the methods that have both. The methods disagree on it if two put it in opposite orders, each by more than any stated margin, and it's otherwise too close to tell if one is within that margin. Signs are counted likewise. A percentage is null where the mean size is within the margin. Agreement between methods doesn't show that they're right.", "quantities": [{"quantity": "the reaction's energy, in eV", "methods_and_checks": ["Plane-wave PAW DFT. rev-vdW-DF2 made the structures and vibrations, from starts that learned potentials proposed, and r²SCAN+rVV10, optB88-vdW and RPBE are single points on those structures. optB88-vdW is close kin to rev-vdW-DF2, so their agreement shows little, and RPBE has no dispersion, so it binds large fragments too weakly. A star marks what is adsorbed. Each fragment is alone in its cell on a clean face, where a film that grows is crowded and rough. Energies are electronic, with no zero-point energy unless they say so. Against 9 binding energies of H, O and small molecules on Ru, Rh and Ir, derived from measurements, the mean absolute error was 0.33 eV (29% of the mean size) in rev-vdW-DF2, 0.49 (43%) in r²SCAN+rVV10, 0.33 (29%) in optB88-vdW and 0.29 (25%) in RPBE. In rev-vdW-DF2, all of them were too strong. RPBE's error is mostly that of NH₃ and two alkanes, which it binds too weakly or not at all. In rev-vdW-DF2, 7 differences between them of over 0.2 eV (0.61 on average) were 25% off, and 100% had the right sign. So rev-vdW-DF2 missed our pass mark (0.2 eV and 25%, with differences under 50% off and 85% right in sign). Trends between faces are barely tested. No measured case had a halogen, a precursor or a large ligand, or was on Mo or a compound."], "members": [{"member": "CoSi(100)", "rev-vdW-DF2": -0.33, "r²SCAN+rVV10": -0.26, "optB88-vdW": -0.35, "RPBE": -0.43}, {"member": "CoSi₂(110)", "rev-vdW-DF2": -0.54, "r²SCAN+rVV10": -0.72, "optB88-vdW": -0.37, "RPBE": -0.93}, {"member": "CoSi₂(111)", "rev-vdW-DF2": 0.21, "r²SCAN+rVV10": -0.04, "optB88-vdW": 0.39, "RPBE": 0.01}, {"member": "CsCl-type RuSi(110)", "rev-vdW-DF2": 0.26, "r²SCAN+rVV10": 0.21, "optB88-vdW": 0.46, "RPBE": 0.36}, {"member": "IrSi(011)", "rev-vdW-DF2": 0.49, "r²SCAN+rVV10": 0.54, "optB88-vdW": 0.54, "RPBE": 0.18}, {"member": "MnP-type RhSi(011)", "rev-vdW-DF2": 0.44, "r²SCAN+rVV10": 0.53, "optB88-vdW": 0.44, "RPBE": 0.09}, {"member": "NiSi(010)", "rev-vdW-DF2": -0.57, "r²SCAN+rVV10": -0.6, "optB88-vdW": -0.53, "RPBE": -0.93}, {"member": "NiSi(111)", "rev-vdW-DF2": -0.79, "r²SCAN+rVV10": -1.0, "optB88-vdW": -0.71, "RPBE": -1.16}, {"member": "NiSi₂(111)", "rev-vdW-DF2": 0.17, "r²SCAN+rVV10": 0.25, "optB88-vdW": 0.14, "RPBE": -0.06}, {"member": "ScSi(010)", "rev-vdW-DF2": -1.05, "r²SCAN+rVV10": -1.14, "optB88-vdW": -1.07, "RPBE": -1.43}, {"member": "δ-Ni₂Si(100)", "rev-vdW-DF2": 0.29, "r²SCAN+rVV10": 0.44, "optB88-vdW": 0.28, "RPBE": 0.08}], "agreement": {"margin": 0.05, "all methods but RPBE": {"on_each_member's_sign": {"agree": 10, "disagree": 0, "too_close_to_tell": 1}, "on_each_pair's_order": {"agree": 45, "disagree": 4, "too_close_to_tell": 6}}, "all methods": {"on_each_member's_sign": {"agree": 9, "disagree": 1, "too_close_to_tell": 1}, "on_each_pair's_order": {"agree": 43, "disagree": 6, "too_close_to_tell": 6}}, "r²SCAN+rVV10 against rev-vdW-DF2": {"on_each_member's_sign": {"agree": 10, "disagree": 0, "too_close_to_tell": 1}, "on_each_pair's_order": {"agree": 49, "disagree": 0, "too_close_to_tell": 6}, "mean_difference": -0.0336, "mean_absolute_difference_as_percent_of_the_mean_size": 24.3, "mean_absolute_difference_in_changes_between_members_as_percent_of_their_mean_size": 25.4}, "optB88-vdW against rev-vdW-DF2": {"on_each_member's_sign": {"agree": 11, "disagree": 0}, "on_each_pair's_order": {"agree": 46, "disagree": 1, "too_close_to_tell": 8}, "mean_difference": 0.0582, "mean_absolute_difference_as_percent_of_the_mean_size": 15.6, "mean_absolute_difference_in_changes_between_members_as_percent_of_their_mean_size": 15.9}, "RPBE against rev-vdW-DF2": {"on_each_member's_sign": {"agree": 9, "disagree": 1, "too_close_to_tell": 1}, "on_each_pair's_order": {"agree": 47, "disagree": 2, "too_close_to_tell": 6}, "mean_difference": -0.255, "mean_absolute_difference_as_percent_of_the_mean_size": 58.4, "mean_absolute_difference_in_changes_between_members_as_percent_of_their_mean_size": 26.0}}}, {"quantity": "the barrier, as the rise from the reactants to the highest of them, the top and the products, in eV", "methods_and_checks": ["Plane-wave PAW DFT. rev-vdW-DF2 made the structures and vibrations, from starts that learned potentials proposed, and r²SCAN+rVV10, optB88-vdW and RPBE are single points on those structures. optB88-vdW is close kin to rev-vdW-DF2, so their agreement shows little, and RPBE has no dispersion, so it binds large fragments too weakly. A star marks what is adsorbed. Each fragment is alone in its cell on a clean face, where a film that grows is crowded and rough. Energies are electronic, with no zero-point energy unless they say so. Against 15 barriers of small molecules on Ru, Rh, Ir and NiAl, derived from measurements (three are those of functionals that match molecular beams, one of them RPBE), the mean absolute error was 0.41 eV (46% of the mean size) in rev-vdW-DF2, 0.50 (55%) in r²SCAN+rVV10, 0.35 (39%) in optB88-vdW and 0.16 (18%) in RPBE. On average rev-vdW-DF2 put the 7 from the gas 0.56 eV (77%) too low, the 5 splittings on the surface 0.29 eV (31%) too low and the 3 recombinations 0.28 eV (22%) too high. In rev-vdW-DF2, 29 differences between them of over 0.2 eV (0.87 on average) were 58% off, and 86% had the right sign. So rev-vdW-DF2 missed our pass mark (0.2 eV and 25%, with differences under 50% off and 85% right in sign). RPBE met it. Trends between faces are barely tested. No measured case had a halogen, a precursor or a large ligand, or was on Mo or a silicide."]}]}